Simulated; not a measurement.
{"property": "capture of carriers at a defect's level", "host": "Hf₀.₅Zr₀.₅O₂ in hafnia's polar orthorhombic form, with Hf and Zr in alternate (001) planes", "formula": "HfZrO4", "space_group": "Pc", "defect": "C on a site of O next to Sc on a site of Hf", "symbol": "C_O–Sc_Hf", "level": "(+3/+2)", "lies_on": "site 1 of O's 4 kinds (1 Hf and 2 Zr at a mean 2.11 Å in the crystal)", "method": "Every value is calculated by DFT, and not measured, in our plane-wave PAW DFT code. Each is under its method's name: the screened hybrid HSE06; DD-r²SCAN, which is r²SCAN with a share of 1/ε∞ = 0.205 of unscreened exact exchange; the middle-range hybrid HISS; or plain r²SCAN, whose gap is too narrow. The cell has 144 sites, on r²SCAN's lattice, with one mean-value k-point and smooth cutoffs centred on 510 eV (HSE06 and HISS) and 540 eV (DD-r²SCAN and r²SCAN). Each charge's start came from a search of many sites, shapes and spins in r²SCAN and HSE06, on an earlier build. HSE06 relaxed those starts. To find two states that a downhill path joins, one charge's structure is then given the other charge and relaxed. Each method relaxed both states at those spins, and followed each along the line through the minima, with closed shells kept unpolarised. Lower electronic states were searched for at both minima's structures, and not at the other points. The points take a looser SCF tolerance than the default, which moved a test's energy by under 0.2 meV. Where the carrier leaves its orbital on the defect, the difference of the two curves is extended as a straight line. Levels have Kumagai and Oba's correction (Phys. Rev. B 89, 195205), and count from that method's own band edges. The ions beyond the cell are added, as a second vibration that a point charge displaces, to the relaxation energies, Huang–Rhys factors, light, barriers and cross-sections. Cross-sections follow Alkauskas, Yan and Van de Walle (Phys. Rev. B 90, 075202), on each method's anharmonic curves. All take HSE06's electron–phonon coupling with the bands within 26 meV of the edge, uncorrected for the cell's charge, and a point charge's Sommerfeld factor at HSE06's harmonic mean mass. That analysis is by our own code. There is no spin–orbit coupling, dispersion term, vibrational entropy or narrowing of the gap by vibrations.", "lab_check": {"result": "This kind missed most of the marks that were set before it was compared with measurements. Only its levels passed. The figures are HSE06's, mostly for Si, Ge and GaN, and no gate oxide or silicon nitride was checked.", "levels": "Passed in HSE06 and DD-r²SCAN, and missed in the other two. 55 of 57 were found, and missed by 0.13 eV on average (10% of the gap), and by up to 0.67. DD-r²SCAN's missed by 0.13, HISS's by 0.18 and r²SCAN's by 0.28. Differences within a host missed by 0.14 eV, which is 90% of their mean size, though those over 0.2 eV had the right sign in 93% of pairs. The only three in oxides (Ga₂O₃ and ZnO) were all about 0.4 eV too shallow (34 to 71% of their depth). HSE06's gaps of GaN and AlN are 8% too narrow, and the other hybrids' 5 to 16% too wide. Oxides' gaps may be further off.", "relaxation_energies": "Missed. 20 were too large by 0.17 eV on average (53% of the measured mean), as an offset and not a factor, and the other hybrids' were larger still. In GaN about 0.07 eV of that comes from how the measured ones are defined. Changes within a host were good to 28%, and those over 0.1 eV had the right sign in 96% of pairs. Ten phonon energies were 37% too low, largely as they leave out the ions beyond the cell.", "light": "Missed. All 16 energies were too low, by 0.45 eV on average (17%; DD-r²SCAN's missed by 12% and HISS's by 11%) and by up to 1.3 in ZnO, though changes over 0.2 eV within a host all had the right sign. Ten widths in GaN were within 11% on average, but their order was unreliable.", "cross_sections": "Missed badly. 30 of 44 got a value. The 16 that release under three times their relaxation energy were off by a median factor of 10, and by up to 10⁵. The other 14 were off by a median factor of about 6,000, and by up to 10¹⁰ or more, nearly all too low, as were all 7 at attractive centres.", "barriers": "Missed. The cross-sections' own had a value for only 11, which missed by 0.02 eV on average, or as much as their size. Of the 16 classical barriers on the curves, 8 were under 0.1 eV, and the rest were 0.12 to 2.3 eV. So a high barrier or a small cross-section here doesn't show that the real capture is slow."}, "known_error": "A random sample, of 69 levels of 25 defects, was repeated in HSE06 in a cell about twice as large, at one k-point. In gaps over 2 eV the levels moved by 0.3% of the gap on average, the relaxation energies by 1.5% of their mean and the barriers by 5% of theirs. In narrower gaps those were 1.3%, 7% and 27%, the last mostly in a few cases. Cross-sections typically moved under twofold, but at worst by over 10⁵ (in Ge). By the later, fuller set of those repeats, about one in nine distances between the minima, and one in seven Huang–Rhys factors, moved by 10% or more. Searching 26 crossings in all coordinates changed their barriers by about 20% of their mean, and lowered 5 by over 0.1 eV. In a small cell, VASP's HSE06 repeated 172 sums of the two relaxation energies to 0.3% of their mean in the wider gaps, and to 0.5% in the narrower. In one more it ended in another electronic state, and was 55% higher. A barrier that rests on an extended curve is rough. Searching 61 defects again, with three times the random moves, found a lower state at 7 of their 183 stable charges (4%).", "definitions": "Q is the mass-weighted distance along the straight line from the higher charge's minimum (x = 0) to the lower's (x = 1). A charge's relaxation energy is its energy at the other's structure above its own minimum. Its phonon energy is from the cell's curvature along Q about that minimum, and its Huang–Rhys factor counts the phonons in its relaxation. A barrier on the curves is the least classical energy at which the two states meet, with the carrier at its band's edge. Tunnelling or a crossing off the line can make a real activation energy far lower, and a repulsive centre's field adds to it. Marcus's is (released − λ)²/4λ, for the mean relaxation energy λ, where the two are within twofold. A capture is inverted if it releases more than the final charge's relaxation energy. Light's energies are vertical ones, between the level and that band's edge. They're given where they lie in the gap and both charges keep the carrier on the defect, and don't show that it glows. A width is at half height, for a Gaussian. It takes one vibration along the line for all those in the cell, and so is narrower than they would give wherever soft and stiff ones both take part. A cross-section is for direct capture by many phonons alone, into one final structure, and is the coefficient over √(3kT/m), with the density-of-states mass. It leaves out capture through excited or hydrogen-like states, other vibrations, Auger capture and light, so a real one can be far larger. The carrier is taken to be in its band, though many oxides trap holes by themselves. A host's atom between the sites, with an empty site beside it, has sometimes just swung aside by about 1 Å, with its bonds whole. A small v is a vacancy.", "notes_with_values_in_HSE06_unless_they_name_another_method": ["In this host HSE06 traps a hole with no defect, about 0.35 eV from its band's edge. So a defect binds one only by as much as its level is deeper than that.", "Some of these results are doubtful; see the notes after them."], "band_gap_eV": {"HSE06": 5.62, "DD-r²SCAN": 6.33, "HISS": 6.49, "r²SCAN": 4.47}, "level_above_valence_band_eV": {"HSE06": 2.74, "DD-r²SCAN": 3.01, "HISS": 3.25, "r²SCAN": 1.91}, "distance_between_the_minima_u½Å": {"HSE06": 2.46, "DD-r²SCAN": 2.46, "HISS": 2.53, "r²SCAN": 2.38}, "longest_move_of_an_atom_Å": {"HSE06": 0.23, "DD-r²SCAN": 0.23, "HISS": 0.23, "r²SCAN": 0.24}, "part_of_each_relaxation_energy_from_ions_beyond_the_cell_eV": 0.29, "states": [{"charge": 3, "net_spin_μB": 0, "structure_in_HSE06": "One C lies between the sites, with 2 O at 1.27 to 1.31 Å, 1 Zr at 2.33 Å, 1 Sc at 2.39 Å and 1 Hf at 2.65 Å. One Sc lies 0.38 Å from a 7-fold site of Hf, with 6 O at 1.98 to 2.20 Å and 1 C at 2.39 Å. A 3-fold site of O is empty, 1.66 Å from the C and 2.39 Å from the Sc. Those two atoms are 2.39 Å apart. Of the host's other atoms, these have drawn apart: Zr–O from 2.16 to 2.84 Å.", "relaxation_energy_eV": {"HSE06": 1.32, "DD-r²SCAN": 1.37, "HISS": 1.45, "r²SCAN": 1.22}, "phonon_energy_meV": {"HSE06": 39, "DD-r²SCAN": 40, "HISS": 40, "r²SCAN": 38}, "Huang_Rhys_factor": {"HSE06": 30.0, "DD-r²SCAN": 31.0, "HISS": 33.0, "r²SCAN": 28.0}}, {"charge": 2, "net_spin_μB": 1, "structure_in_HSE06": "One C lies between the sites, with 2 O at 1.35 to 1.40 Å, 1 Zr at 2.22 Å, 1 Sc at 2.26 Å and 1 Hf at 2.66 Å. One Sc lies 0.30 Å from a 7-fold site of Hf, with 6 O at 2.04 to 2.16 Å and 1 C at 2.26 Å. A 3-fold site of O is empty, 1.56 Å from the C and 2.36 Å from the Sc. Those two atoms are 2.26 Å apart.", "relaxation_energy_eV": {"HSE06": 1.27, "DD-r²SCAN": 1.32, "HISS": 1.4, "r²SCAN": 1.2}, "phonon_energy_meV": {"HSE06": 37, "DD-r²SCAN": 38, "HISS": 38, "r²SCAN": 36}, "Huang_Rhys_factor": {"HSE06": 30.0, "DD-r²SCAN": 31.0, "HISS": 33.0, "r²SCAN": 28.0}}], "electron_capture": {"reaction": "C_O–Sc_Hf(+3) + e⁻ → C_O–Sc_Hf(+2)", "centre": "attractive", "energy_released_eV": {"HSE06": 2.88, "DD-r²SCAN": 3.32, "HISS": 3.25, "r²SCAN": 2.56}, "barrier_rests_on_an_extended_curve_in": "HSE06 and r²SCAN", "Marcus's_barrier_eV": {"HSE06": 0.48, "DD-r²SCAN": 0.72, "HISS": 0.58, "r²SCAN": 0.38}, "emitted_light_eV": {"HSE06": 1.61, "DD-r²SCAN": 2.0, "HISS": 1.85, "r²SCAN": 1.36}, "its_width_at_0_K_eV": {"HSE06": 0.57, "DD-r²SCAN": 0.58, "HISS": 0.59, "r²SCAN": 0.55}, "absorbed_light_that_frees_the_carrier_eV": {"HSE06": 4.2, "DD-r²SCAN": 4.69, "HISS": 4.7, "r²SCAN": 3.77}, "doubts_on_the_cross_section": "An attractive centre often captures much faster through its hydrogen-like states.", "direct_multiphonon_cross_section_at_300_K_cm²": {"HSE06": 2.6e-19, "DD-r²SCAN": 7.9e-22, "HISS": 1.8e-20, "r²SCAN": 4.8e-18}, "its_range_among_the_hybrids_in_decades": 2.5, "in_HSE06": {"coupling_eV_per_u½Å": 0.017, "coupling_taken_at": "C_O–Sc_Hf(+2)", "Sommerfeld_factor_at_300_K": 28.0, "coefficient_at_300_K_cm³_per_s": 2.3e-12, "cross_section_cm²": {"150 K": 6.8e-20, "450 K": 1.5e-18}, "its_activation_energy_near_300_K_eV": 0.09}}, "hole_capture": {"reaction": "C_O–Sc_Hf(+2) + h⁺ → C_O–Sc_Hf(+3)", "centre": "repulsive", "energy_released_eV": {"HSE06": 2.74, "DD-r²SCAN": 3.01, "HISS": 3.25, "r²SCAN": 1.91}, "Marcus's_barrier_eV": {"HSE06": 0.4, "DD-r²SCAN": 0.51, "HISS": 0.58, "r²SCAN": 0.1}, "emitted_light_eV": {"HSE06": 1.42, "DD-r²SCAN": 1.64, "HISS": 1.79, "r²SCAN": 0.69}, "its_width_at_0_K_eV": {"HSE06": 0.58, "DD-r²SCAN": 0.6, "HISS": 0.61, "r²SCAN": 0.55}, "absorbed_light_that_frees_the_carrier_eV": {"HSE06": 4.01, "DD-r²SCAN": 4.34, "HISS": 4.64, "r²SCAN": 3.11}, "doubts_on_the_cross_section": "With the coupling at C_O–Sc_Hf(+2) instead, HSE06 gives 4.1e-23 cm².", "direct_multiphonon_cross_section_at_300_K_cm²": {"HSE06": 4.7e-22, "DD-r²SCAN": 3.6e-23, "HISS": 9.2e-24, "r²SCAN": 3.9e-19}, "its_range_among_the_hybrids_in_decades": 1.7, "in_HSE06": {"coupling_eV_per_u½Å": 0.025, "coupling_taken_at": "C_O–Sc_Hf(+3)", "Sommerfeld_factor_at_300_K": 0.00048, "coefficient_at_300_K_cm³_per_s": 3.4e-15, "cross_section_cm²": {"150 K": 6.7e-24, "450 K": 8.1e-21}, "its_activation_energy_near_300_K_eV": 0.18}}, "agreement_between_methods": {"the_level_lies": {"in the gap's lower half": "HSE06, DD-r²SCAN, HISS and r²SCAN"}, "the_lower_barrier_on_the_curves_is": {"the hole's": "HSE06, DD-r²SCAN, HISS and r²SCAN"}, "the_electron's_capture_is": {"inverted": "HSE06, DD-r²SCAN, HISS and r²SCAN"}, "the_hole's_capture_is": {"inverted": "HSE06, DD-r²SCAN, HISS and r²SCAN"}, "range_of_λ_among_the_hybrids_as_percent_of_its_mean": 9}, "atoms_in_HSE06": {"orbital_that_takes_the_carrier": "By Löwdin's projections at x = 0.5 and one k-point, which can make like atoms differ, it has 42% on C1 (mostly p), 14% on Zr1 (mostly d), 12% on O1 (mostly p), 9% on Sc1 (mostly d) and 7% on O2 (mostly p), and 2% on the half of the atoms that is furthest from the defect.", "bonds_and_near_distances_that_change_most_Å_from_+3_to_+2": ["Zr3–O1 2.838 → 2.602", "C1–Sc1 2.392 → 2.261", "Zr1–C1 2.335 → 2.220", "O8–Zr1 2.924 → 3.037", "Zr1–O2 2.460 → 2.348", "O2–C1 1.311 → 1.401"], "columns": "atom | place at x = 0, in Å from the defect's middle | move to x = 1, in Å | moments at x = 0 and 1, in μB | Bader charges likewise", "nearest_atoms": ["C1 | -0.82 0.74 0.16 | 0.20 0.09 -0.07 | 0.00 0.42 | 1.12 0.55", "Sc1 | 0.22 -1.03 -1.06 | -0.08 0.06 0.02 | 0.00 0.10 | 2.13 2.11", "O1 | -0.89 0.87 -1.10 | 0.06 0.08 -0.14 | 0.00 0.13 | -1.31 -1.30", "O2 | -1.97 0.93 0.76 | 0.11 -0.04 -0.03 | 0.00 0.08 | -1.33 -1.30", "O3 | 1.25 -2.23 -2.25 | -0.02 0.02 0.01 | 0.00 0.01 | -1.37 -1.38", "O4 | 1.38 -1.91 0.37 | -0.02 0.00 0.00 | 0.00 0.00 | -1.39 -1.40", "O5 | 1.74 0.29 -1.66 | 0.03 0.01 -0.01 | 0.00 0.00 | -1.38 -1.37", "O6 | -1.47 -1.70 -2.23 | -0.02 -0.02 0.00 | 0.00 0.00 | -1.38 -1.38", "O7 | -1.28 -1.68 0.36 | -0.02 -0.06 -0.01 | 0.00 0.02 | -1.37 -1.37", "Zr1 | -0.19 2.23 1.84 | -0.04 -0.01 -0.07 | 0.00 0.13 | 2.65 2.61", "Zr2 | 2.54 -0.77 1.69 | -0.02 -0.01 -0.01 | 0.00 0.00 | 2.72 2.71", "O8 | 1.69 0.45 3.20 | 0.03 -0.04 0.04 | 0.00 0.00 | -1.40 -1.40", "O9 | 3.15 0.94 0.84 | -0.02 0.01 0.02 | 0.00 0.00 | -1.37 -1.37", "O10 | -1.34 3.33 0.37 | -0.02 0.07 0.00 | 0.00 0.01 | -1.38 -1.38", "Zr3 | -0.16 2.07 -3.57 | -0.01 -0.02 0.06 | 0.00 0.01 | 2.73 2.74"]}, "curves_in_HSE06": {"columns": "x | Q in u½Å | the cell's energy in eV above its own minimum, of C_O–Sc_Hf(+3) | of C_O–Sc_Hf(+2). Brackets mark a point that the curve leaves out, as one charge's electrons are changing their state there or before it, and a dash one that wasn't obtained.", "points": ["-1.55 | -3.81 | 2.587 | –", "-1.13 | -2.78 | 1.395 | (3.809)", "-0.74 | -1.82 | 0.600 | (2.831)", "-0.36 | -0.89 | 0.143 | 1.802", "0.00 | 0.00 | 0.000 | 0.987", "0.25 | 0.61 | 0.067 | 0.557", "0.50 | 1.23 | 0.266 | 0.248", "0.75 | 1.84 | 0.592 | 0.062", "1.00 | 2.46 | 1.035 | 0.000", "1.38 | 3.39 | 1.906 | 0.137", "1.79 | 4.40 | 3.094 | 0.592", "2.23 | 5.47 | 4.510 | 1.389", "2.69 | 6.63 | (6.100) | 2.588"]}, "host_crystal": {"primitive_cell_Å": ["0.0000 5.0511 0.0000", "-0.0077 0.0000 5.0781", "5.2654 0.0000 -0.0080"], "supercell_matrix": [[-2, 1, -1], [1, -2, -1], [-1, -2, 1]], "nearest_image_Å": 12.5, "means_over_directions_in_r²SCAN": {"optical_permittivity": 4.88, "static_permittivity": 23.6, "mean_longitudinal_optical_phonon_meV": 83}, "masses_of_one_band_and_valley_in_HSE06": {"electron": {"density_of_states": 1.8, "harmonic_mean": 1.8}, "hole": {"density_of_states": 2.5, "harmonic_mean": 1.7}}}, "notes_on_the_results": {"notes_with_values_in_HSE06_unless_they_name_another_method": ["This C_O–Sc_Hf(+3) lies 0.43 eV above the lowest that was found at that charge, which lies on site 3 of O's 4 kinds (2 Hf and 2 Zr at a mean 2.19 Å in the crystal). The level between the two charges' lowest states, which needs a change of site, is at 3.17 eV from the valence band's edge.", "In C_O–Sc_Hf(+3), C has left its site.", "In C_O–Sc_Hf(+2), C has left its site."]}, "run_times": ["HSE06 relaxation and search for lower electronic states in our DFT code, 4 runs (144 atoms): 29 to 45 s each on one H100.", "HSE06 in our DFT code: both charges' relaxations, the points of both curves, and the searches for lower electronic states (144 atoms): 221 s on one H100.", "HSE06 relaxation of the perfect supercell, and band edges in the primitive cell, in our DFT code (144 atoms): 24 s on one H200.", "HSE06 electron–phonon couplings with the band edges in our DFT code (144 atoms): 142 s on one H100.", "DD-r²SCAN in our DFT code: both charges' relaxations, the points of both curves, and the searches for lower electronic states (144 atoms): 329 s on one H100.", "DD-r²SCAN relaxation of the perfect supercell, and band edges in the primitive cell, in our DFT code (144 atoms): 24 s on one H200.", "HISS in our DFT code: both charges' relaxations, the points of both curves, and the searches for lower electronic states (144 atoms): 406 s on one H100.", "HISS relaxation of the perfect supercell, and band edges in the primitive cell, in our DFT code (144 atoms): 34 s on one H200.", "r²SCAN in our DFT code: both charges' relaxations, the points of both curves, and the searches for lower electronic states (144 atoms): 1,005 s on 32 vCPUs (Intel Xeon 6975P-C).", "r²SCAN relaxation of the perfect supercell, and band edges in the primitive cell, in our DFT code (144 atoms): 17 s on 32 vCPUs (AMD EPYC)."]}